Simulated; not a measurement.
{"formula": "Pt2Ge", "space_group": "P-62m", "property": "relaxed structure and ground state", "method": {"name": "LDA", "program": "dft", "in_general": "The crystal is relaxed with density functional theory in a plane-wave PAW code, using LDA, the local density approximation, with spin. DFT starts from a learned potential's guess (PET-MAD or PET-OMat) where that lies near the starting structure, and from the starting structure too where the guess goes far. A few collinear magnetic orders are tried wherever a moment survives, and the relaxation keeps the starting symmetry unless such an order lowers it. All this is at 0 K, for perfectly ordered crystals, without zero-point energy, spin–orbit coupling, a Hubbard U or long-range dispersion forces.", "caveats": ["Its PAW files were made for PBE, and in tests two programs' LDA formation energies typically differed by 0.01 eV per atom, and by 0.02 in oxides."]}, "structure": {"cell": {"a": 6.712, "c": 3.442}, "sites": [["Pt", "3f", 0.3762, 0, 0], ["Pt", "3g", 0.7142, 0, 0.5], ["Ge", "1a", 0, 0, 0], ["Ge", "2d", "1/3", "2/3", 0.5]], "relaxed_in": "LDA", "starting_structure": "a calculated one from the Materials Project", "before_relaxation": {"space_group": "P-62m", "cell": {"a": 6.744, "c": 3.541}, "sites": [["Pt", "3f", 0.3782, 0, 0], ["Pt", "3g", 0.7169, 0, 0.5], ["Ge", "1a", 0, 0, 0], ["Ge", "2d", "1/3", "2/3", 0.5]]}}, "values": {"volume_Å3_per_atom": 14.92, "density_g_per_cm3": 17.17, "formation_energy_eV_per_atom": -0.368, "band_gap_eV": 0.0, "magnetic_order": "none"}, "notes_on_the_results": {"notes": ["Relaxed Pt₂Ge: space group P-62m, 9 atoms in the primitive cell, 14.92 Å³ per atom, 17.17 g/cm³", "Neighbours: Pt1 has 5 Ge (1 at 2.53 and 4 at 2.72 Å) and 6 Pt (2 at 2.85 and 4 at 2.86 Å). Pt2 has 4 Ge (2 at 2.41 and 2 at 2.58 Å) and 6 Pt (2 at 2.85 and 4 at 2.86 Å). Ge1 has 9 Pt (3 at 2.53 and 6 at 2.58 Å) [tricapped trigonal prism]. Ge2 has 9 Pt (3 at 2.41 and 6 at 2.72 Å). The shortest Ge–Ge distance is 3.44 Å.", "Formation energy: −0.368 eV per atom, from fcc Pt (space group Fm-3m) and Ge (space group Fd-3m).", "Magnetism: no moments. No lower state came from starting with parallel spins.", "Band gap (LDA): none, so it is a metal. Its electrons could fill whole bands, but these overlap the next by at least 1.28 eV. The density of states at the Fermi level, averaged over about 0.1 eV, is 0.19 per eV per atom."]}, "run_times": {"this_calculation": ["LDA single point, 5 runs (9 atoms): from 11 s (112 k-points, spin-polarised) to 24 s (896 k-points) on 4 vCPUs (Intel Xeon), summing to 91 s.", "LDA relaxation (9 atoms, 396 k-points, 6 steps): 26 s on 4 vCPUs (Intel Xeon).", "LDA single point with band energies (9 atoms, 432 k-points, bands at 158 k-points): 32 s on 4 vCPUs (Intel Xeon).", "Together these used 9.9 vCPU-minutes."]}}